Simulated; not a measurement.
{"formula": "ScNiSn2", "space_group": "Cmcm", "property": "relaxed structure and formation energy", "method": {"name": "r²SCAN", "program": "dft", "known_error": "On alloys and other crystals with few anions or none in our tests, it missed measured formation enthalpies by 0.05 eV per atom and volumes by 1.5% on average. Its competing phases and elements may have used any of our builds. Put on one zero, their energies agreed within 0.13 meV per atom in nine of ten, but about one magnetic run in fifty ended in another state."}, "notes": ["The values with spin–orbit coupling rest on a further run, with no atom moved. All the others leave it out.", "The hull is built from a list of measured and predicted phases of these elements, in the same method. Most of those were relaxed by a learned potential and then loosely by DFT, which in a few left the potential's cell as it was.", "In our tests the cohesive energies of 22 transition metals missed by 0.4 eV per atom on average, and a compound carries its elements' errors in proportion.", "The states at the Fermi level are averaged over about 0.1 eV.", "A label such as Sn1 counts that element's sites, in the structure's order.", "The formation energy is relative to hcp Sc (ferromagnetic in r²SCAN, unlike the real metal; the moments lower that metal by about 40 meV per Sc atom), ferromagnetic fcc Ni and grey Sn.", "Our list of phases has no other structure of this formula, so none was compared.", "r²SCAN puts grey tin, the reference for Sn, about 0.1 eV per atom too far below white tin, the metal (against the real difference in Mehl et al., arXiv:2010.07168). So a metal's formation energy can be about 0.1 eV too high for each Sn atom, as our fit to measured intermetallics also finds, with a wide scatter. That changes its energy above the hull only where elemental Sn is a competing phase."], "structure": {"cell": {"a": 4.117, "b": 18.968, "c": 4.238}, "sites": [["Sc", "4c", 0, 0.1116, 0.25], ["Ni", "4c", 0, 0.3268, 0.25], ["Sn", "4c", 0, 0.4531, 0.25], ["Sn", "4c", 0, 0.7479, 0.25]], "relaxed_in": "r²SCAN", "before_relaxation": {"source": "a guess, made by putting other elements into a known structure and scaling its cell", "space_group": "Cmcm", "cell": {"a": 4.278, "b": 17.252, "c": 4.295}, "sites": [["Sc", "4c", 0, 0.1097, 0.25], ["Ni", "4c", 0, 0.3171, 0.25], ["Sn", "4c", 0, 0.4528, 0.25], ["Sn", "4c", 0, 0.7494, 0.25]]}}, "values": {"formation_energy_eV_per_atom": -0.312, "energy_above_hull_meV_per_atom": 173, "cohesive_energy_eV_per_atom": 4.11, "band_gap_eV": 0.0, "states_at_fermi_level_per_eV_per_atom": 0.42, "unenhanced_sommerfeld_coefficient_mJ_per_K2_per_mol_of_atoms": 0.98, "density_g_per_cm3": 6.84, "volume_Å3_per_atom": 20.69, "magnetic_order": "none", "formation_energy_with_spin_orbit_eV_per_atom": -0.312, "band_gap_with_spin_orbit_eV": 0.0, "states_at_fermi_level_with_spin_orbit_per_eV_per_atom": 0.42, "dimensions_of_bonding": 3, "is_polar": false, "nearest_neighbours_Å": {"Ni–Sn": 2.39, "Sc–Ni": 3.18}, "neighbours": {"Sc": "4 Ni at 3.18 Å and 10 Sn at 3.20 to 3.64 Å", "Ni": "5 Sn (1 at 2.39 and 4 at 2.55 Å) and 4 Sc at 3.18 Å", "Sn1": "1 Ni at 2.39 Å, 2 Sn at 2.77 Å and 6 Sc (4 at 3.20 and 2 at 3.64 Å)", "Sn2": "4 Ni at 2.55 Å, 4 Sn at 2.96 Å and 4 Sc (2 at 3.30 and 2 at 3.40 Å) [distorted cuboctahedron]"}, "lowest_mixture_of_other_formulas": [{"formula": "Sc3Ni4Sn3", "space_group": "P3m1", "share_of_atoms": 0.625, "formation_energy_eV_per_atom": -0.634, "structure_is_from": "our own calculations"}, {"formula": "ScSn2", "space_group": "I4_1/amd", "share_of_atoms": 0.188, "formation_energy_eV_per_atom": -0.473, "structure_is_from": "the Materials Project"}, {"formula": "Sn", "share_of_atoms": 0.188}], "energy_above_that_mixture_meV_per_atom": 173}, "notes_on_the_results": {"notes": ["DFT reaches this structure both by itself and after a learned potential has taken the relaxation's first steps. No distortion of lower symmetry was looked for, except any that an order of spins or orbitals brings, so the crystal may be unstable against one.", "No lower state came from starting with parallel or opposed spins."]}, "run_times": {"relaxation_and_ground_state": ["The learned potential PET-OMat, first guess at the structure, which DFT may not use (8 atoms): 8 s on 4 vCPUs (AMD EPYC).", "r²SCAN single point, 10 runs (8 atoms): from 12 s (60 k-points, spin-polarised) to 44 s (200 k-points, spin-polarised, light settings) on 4 vCPUs (Intel Xeon), summing to 4.0 min.", "r²SCAN single point, 4 runs (16 atoms, spin-polarised, light settings): from 18 s (100 k-points) to 33 s (144 k-points) on 16 vCPUs (Intel Xeon), summing to 1.7 min.", "r²SCAN relaxation (8 atoms, 280 k-points, 6 steps): 13 s on 16 vCPUs (Intel Xeon).", "r²SCAN relaxation, 2 runs (8 atoms, 100 k-points): 12 s (2 steps) and 23 s (6 steps) on 4 vCPUs (Intel Xeon).", "r²SCAN single point with band energies (8 atoms, 320 k-points, bands at 254 k-points): 17 s on 16 vCPUs (Intel Xeon).", "r²SCAN single point with density of states (8 atoms, 189 k-points, 1,512-point k-mesh for the density of states): 8 s on 16 vCPUs (Intel Xeon).", "r²SCAN+SOC single point with density of states (8 atoms, 189 k-points, 1,512-point k-mesh for the density of states): 55 s on 16 vCPUs (Intel Xeon).", "Together these used 71 vCPU-minutes."]}}